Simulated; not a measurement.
{"formula": "SiC", "space_group": "R3m", "property": "point defect", "of": {"defect": "B on Si's site", "site": ["Si", "3a", 0, 0, 0.7084]}, "method": {"name": "DD-RSH-CAM supercell at one k-point, with the atoms held where r²SCAN left them after a search in PBEsol, and corrected for its size", "program": "VASP 6.6.1, with our DFT code for the band gap and the permittivities, and pydefect 0.10.1 for the correction", "known_error": "Four deep acceptors' levels were 0.4 to 1.2 eV deeper than measured."}, "notes": ["The remaining notes are on the crystal's structure and ground state.", "The gap in r²SCAN is typically 20 to 30% too narrow, by our tests."], "caution": "Some of these results are doubtful; see the notes after them.", "values": {"stable_charges": null, "transition_levels": null}, "structure": {"cell": {"a": 3.079, "c": 60.41}, "sites": [["Si", "3a", 0, 0, 0], ["Si", "3a", 0, 0, 0.0834], ["Si", "3a", 0, 0, 0.2083], ["Si", "3a", 0, 0, 0.2917], ["Si", "3a", 0, 0, 0.4584], ["Si", "3a", 0, 0, 0.5833], ["Si", "3a", 0, 0, 0.7084], ["Si", "3a", 0, 0, 0.8333], ["C", "3a", 0, 0, 0.0312], ["C", "3a", 0, 0, 0.1146], ["C", "3a", 0, 0, 0.2395], ["C", "3a", 0, 0, 0.3229], ["C", "3a", 0, 0, 0.4896], ["C", "3a", 0, 0, 0.6147], ["C", "3a", 0, 0, 0.7397], ["C", "3a", 0, 0, 0.8646]], "relaxed_in": "r²SCAN", "starting_structure": "a measured one from the Crystallography Open Database"}, "ground_state": {"method": "r²SCAN", "program": "our DFT code", "energy_above_hull_meV_per_atom": 0, "magnetic_order": "none"}, "notes_on_the_results": {"notes": ["Charges from +1 to −1 were calculated, in a supercell of 144 atoms whose images lie 9.2 Å apart. There, at one mean-value k-point, away from Γ, VASP relaxed ten defect structures with PBEsol, and then, with r²SCAN, the best at each charge that the defect held. A relaxation stops, often at its first step in the second functional, once it is predicted to gain under 4 meV more in the first or 8 meV in the second, and that gain is counted. One that runs out of steps may have up to 50 meV left. The size correction (after Kumagai and Oba) uses a static permittivity of 9.8 to 10.1 by axis. Of three sites it is on the one that is lowest at a charge of −1, by 0.03 and 0.05 eV in PBEsol. Its other charges were started only there, and on another site its levels may differ. Of the eight sites that Si has, only three were calculated.", "VASP then ran DD-RSH-CAM on three of the defect's structures and on the perfect cell, with the atoms held. Those are the states that were stable in r²SCAN or might become so, and the hybrid hasn't tested any other charge. The valence-band top is the perfect cell's highest level, moved by r²SCAN's step from its k-point to the true top, and the gap of 2.8 eV is DD-RSH-CAM's by our DFT code. DD-RSH-CAM's share of exact exchange falls from 100% at short range to 15% at long range, which is the inverse of the crystal's electronic permittivity, and is half way between at 0.3 Å.", "Its levels in DD-RSH-CAM aren't settled, since at a charge of +1 a carrier has a wide orbital, which in so small a cell gains up to 0.2 eV too much by exchange with itself.", "Counting from the valence-band top, the study from r²SCAN's energies, in HSE06's gap of 2.6 eV, has (0/−1) shallow, about 0.15 eV from the valence-band top by a hydrogen-like model. Not all of that study's levels are settled.", "These further numbers aren't settled. By DD-RSH-CAM's own states, at +1, 0 and −1, (+1/0) lies 0.13 eV above the valence-band top, and (0/−1) lies 0.60 eV above the valence-band top. The energy of so spread a hole depends on the cell. At its one k-point, the perfect crystal's highest filled level lies 0.23 eV below the valence-band top, and the hole gains up to 0.24 eV by exchange with itself."]}, "run_times": {"this_property": ["Our DFT code, r²SCAN DFPT permittivity and Born charges with their ground state (16 atoms, 64 k-points, further k-points of its own for the field's response): 16 s on 16 vCPUs (AMD EPYC).", "Our DFT code, RPA@r²SCAN dielectric matrix at one q-point with its ground state (16 atoms, 16 k-points, 690 empty bands, 150 eV screening cutoff): 20 s on 16 vCPUs (AMD EPYC).", "Our DFT code, DD-RSH-CAM single point (16 atoms, 64 k-points): 18 s on 16 vCPUs (AMD EPYC).", "Our DFT code, DD-RSH-CAM's screened stand-in single point with band energies (16 atoms, 64 k-points, bands at 1 k-point): 31 s on 16 vCPUs (Intel Xeon).", "Our DFT code, r²SCAN single point (16 atoms, 64 k-points): 6 s on 4 vCPUs (Intel Xeon 6975P-C).", "Our DFT code, HSE06 single point with band energies (16 atoms, 64 k-points, bands at 1 k-point): 32 s on 16 vCPUs (Intel Xeon).", "Our DFT code, r²SCAN single point with band energies (16 atoms, 121 k-points, bands at 4 k-points): 5 s on 4 vCPUs (AMD EPYC 9R45).", "Our DFT code, r²SCAN DFPT Γ-point phonons, permittivity and Born charges with their ground state (16 atoms, 64 k-points, further k-points of its own for the field's response): 25 s on 16 vCPUs (AMD EPYC).", "pydefect, finite-size charge corrections, 13 runs: 2 to 4 s each on 4 vCPUs (AMD EPYC), summing to 36 s.", "Its runs, timed or not, include those on the perfect crystal, and the semilocal search for the defect's structures."]}}